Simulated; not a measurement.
{"formula": "Mg6SnBi2", "space_group": "Immm", "property": "plasma frequency and Fermi velocity", "method": {"name": "r²SCAN+rVV10", "program": "The DFT code and BoltzTraP2 26.3.1", "known_error": "In our tests on 28 metals, its plasma frequencies missed the measured ones by 13% in the median and were mostly too high, most of all in the magnets Fe and FeSn, at 1.7 and 2.6 times the measured."}, "notes": ["BoltzTraP2 interpolated the bands from 392 irreducible k-points. The sums over the Fermi surface are at 300 K, without spin–orbit coupling. The plasma frequency is Drude's, unscreened. All electrons are taken to have one mean free path λ, which isn't calculated. Correlations that make electrons heavier are left out."], "structure": {"cell": {"a": 5.311, "b": 6.687, "c": 14.041}, "sites": [["Mg", "4g", 0, 0.2236, 0], ["Mg", "8l", 0, 0.2336, 0.3393], ["Sn", "2b", 0, 0.5, 0.5], ["Bi", "4j", 0.5, 0, 0.3326]], "relaxed_in": "r²SCAN+rVV10", "starting_structure": "a calculated one from the Alexandria database"}, "values": {"plasma_frequency_eV": 4.72, "rms_fermi_velocity_1e5_m_per_s": 7.28, "resistivity_times_mean_free_path_1e-16_ohm_m2": 17.4, "lowest_plasma_frequency_eV": 2.79, "highest_plasma_frequency_eV": 6.66, "resistivity_times_mean_free_path_along_best_axis_1e-16_ohm_m2": 9.49, "resistivity_times_mean_free_path_along_worst_axis_1e-16_ohm_m2": 41.5}, "ground_state": {"method": "r²SCAN+rVV10", "program": "dft", "energy_above_hull_meV_per_atom": 123, "magnetic_order": "none"}, "notes_on_the_results": {"notes": ["The plasma frequency is 6.66 eV along a, 3.82 along b and 2.79 along c, with a root mean square of 4.72. On their own k-mesh, these sums have 0.45 states per eV and atom at the Fermi level.", "The resistivity times λ is 9.49 × 10⁻¹⁶ Ω m² along a, 23.4 along b and 41.5 along c, with a harmonic mean of 17.4."]}, "run_times": {"this_property": ["r²SCAN+rVV10 single point with band energies, 5 runs (9 atoms, 200 k-points): from 7 s (bands at 65 k-points) to 17 s (bands at 320 k-points) on 16 vCPUs (AMD EPYC), summing to 55 s.", "BoltzTraP2, band interpolation and Boltzmann transport, 3 runs (9 atoms, 5 bands): from 6 s (162 irreducible k-points) to 7 s (65 irreducible k-points) on 4 vCPUs (AMD EPYC), summing to 19 s.", "Together these used 16 vCPU-minutes."]}}